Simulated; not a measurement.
{"formula": "Li2SnF6", "space_group": "P4_2/mnm", "property": "Seebeck coefficient against doping and temperature", "of": {"carriers": "holes"}, "method": {"name": "Boltzmann equation at a constant relaxation time, on HSE06's bands with spin–orbit coupling, as our own script fitted them to its levels and r²SCAN's", "program": "The DFT code and BoltzTraP2 26.3.1", "known_error": "In our only tests with gaps over 1 eV in r²SCAN, on three oxides and TiCoSb, whose gaps reach 2.2 eV, it fell short of all 14 measured coefficients, typically by a third. Our checks add no k-points between the lines that a note describes, so a value can occasionally be off by several times what they show, above all where many bands cross near an edge, as in a supercell."}, "notes": ["Each mass is that of one parabolic band with as many holes and the same conductivity or Seebeck coefficient.", "The values without an axis are for grains of all orientations side by side.", "While one sign of carrier conducts, the coefficient depends on how the relaxation time changes with energy, and not on its length. The second set of values has scattering in proportion to the density of states, which in doped crystals missed measurements by more, nearly always falling short, and sometimes had the wrong sign.", "Doping only moves the Fermi level in the static crystal's bands, which is crude at 10²¹ per cm³. Phonon drag and polarons are left out, and whether the crystal can be so doped or so heated isn't calculated.", "The remaining notes are on the crystal's structure and ground state.", "The gap of a halide in r²SCAN is typically 25 to 35% too narrow, by our tests."], "caution": "Some of these results are doubtful; see the notes after them.", "values": {"net_doping_per_cm3": [1e+18, 1e+19, 1e+20, 1e+21], "seebeck_coefficient_microvolt_per_K": {"300 K": [642, 444, 252, 93], "600 K": [745, 547, 351, 170], "900 K": [814, 616, 418, 229]}, "seebeck_coefficient_with_scattering_by_density_of_states_microvolt_per_K": {"300 K": [582, 384, 192, 36], "600 K": [673, 475, 278, 95], "900 K": [737, 538, 341, 149]}, "seebeck_coefficient_by_axis_microvolt_per_K": {"a": {"300 K": [643, 445, 252, 96], "600 K": [747, 549, 352, 171], "900 K": [814, 616, 418, 228]}, "c": {"300 K": [640, 442, 249, null], "600 K": [742, 543, 347, 167], "900 K": [815, 616, 419, 231]}}, "conductivity_over_relaxation_time_1e18_per_ohm_m_s": {"300 K": [0.0077, 0.076, 0.74, 6.0], "600 K": [0.0054, 0.053, 0.53, 4.5], "900 K": [0.0035, 0.035, 0.35, 3.1]}, "conductivity_over_relaxation_time_by_axis_1e18_per_ohm_m_s": {"a": {"300 K": [0.0081, 0.081, 0.79, 6.4], "600 K": [0.0058, 0.057, 0.56, 4.8], "900 K": [0.0038, 0.038, 0.37, 3.4]}, "c": {"300 K": [0.0067, 0.067, 0.65, null], "600 K": [0.0046, 0.046, 0.45, 3.7], "900 K": [0.003, 0.03, 0.29, 2.6]}}, "fermi_level_below_the_valence_band_top_eV": {"300 K": [-0.13, -0.07, -0.01, 0.09], "600 K": [-0.33, -0.21, -0.09, 0.05], "900 K": [-0.56, -0.38, -0.2, -0.02]}, "conductivity_mass_in_electron_masses": {"300 K": [3.7, 3.7, 3.8, 4.7], "600 K": [5.3, 5.3, 5.4, 6.3], "900 K": [8.0, 8.0, 8.1, 9.0]}, "seebeck_mass_in_electron_masses": {"300 K": [3.2, 3.2, 3.2, 3.3], "600 K": [3.5, 3.5, 3.5, 3.7], "900 K": [4.0, 4.0, 4.0, 4.1]}, "highest_power_factor_over_relaxation_time_1e10_W_per_m_K2_s": {"300 K": 6.1, "600 K": 13, "900 K": 16}, "doping_at_that_power_factor_per_cm3": {"300 K": 4e+20, "600 K": 1e+21, "900 K": 1e+21}, "seebeck_coefficient_at_that_power_factor_microvolt_per_K": {"300 K": 149, "600 K": 170, "900 K": 229}, "gap_of_these_bands_eV": 7.72}, "structure": {"cell": {"a": 4.695, "c": 9.132}, "sites": [["Li", "4e", 0, 0, 0.3387], ["Sn", "2a", 0, 0, 0], ["F", "4f", 0.2982, 0.2982, 0], ["F", "8j", 0.3021, 0.3021, 0.3387]], "relaxed_in": "r²SCAN", "starting_structure": "a calculated one from the Materials Cloud three-dimensional crystals database, as copied in the data set Massive Atomic Diversity"}, "ground_state": {"method": "r²SCAN", "program": "dft", "energy_above_hull_meV_per_atom": 10, "magnetic_order": "none"}, "notes_on_the_results": {"notes": ["The bands are r²SCAN's, corrected by a fit to HSE06's own levels at 36 k-points. Near the edges the fit misses a point that is left out of it by about 6 meV, on average.", "The bands have a gap of 7.72 eV, against a gap of 6.22 eV in r²SCAN with spin–orbit coupling.", "Within 0.3 eV of their top, the valence bands have maxima at Γ (one valley).", "The sums count the calculated bands' states within 1.2 eV of the band edges, with BoltzTraP2's limit on the Fermi function's argument (fd._FD_XMAX) set to 60. For the second set, our script finds the mean squared velocity at each energy in bins of 0.005 meV, on up to eight randomly shifted k-meshes.", "BoltzTraP2 interpolated the bands from 167 k-points that symmetry leaves distinct, and misses further points near the edges by about 1 meV. The crystal's lattice planes lie up to 9.1 Å apart, so each k-point near a band edge was put on a line of 12 across the zone, at right angles to those planes. As a check, the sums were repeated with lines of half as many, and with a Fourier series that is smoother from one line to the next, each time with other random shifts. That changes the given tables of Seebeck coefficients and conductivities by 5% or less, with a coefficient's size taken as at least 86 μV/K and at most 500. Any that it changes by over 5%, or doesn't give, is null, as is an axis's coefficient wherever its conductivity is. So is any mass or power factor that rests on one, or itself changes by over 10%, or whose best doping isn't settled.", "The highest power factor is sought among the dopings of 10¹⁷ to 10²¹ per cm³ that give the coefficient the carriers' own sign, and leave the Fermi level within 0.5 eV of the gap. At 600 and 900 K it is still rising at one of those limits.", "The remaining notes are on the crystal's structure and ground state.", "The crystal lies 10 meV per atom above another structure of this formula, one from the Materials Project in space group P-31m."]}, "run_times": {"this_property": ["r²SCAN+SOC single point with band energies, 4 runs (18 atoms, 75 k-points): from 4 s (bands at 3 k-points) to 23 s (bands at 43 k-points) on 16 vCPUs, summing to 49 s.", "Gaussian-process model of a hybrid's correction to the bands, 3 runs: 1 to 2 s each on 4 vCPUs (AMD EPYC), summing to 4 s.", "HSE06+SOC single point with band energies, 2 runs (18 atoms, 18 k-points, light settings): 99 s (bands at 12 k-points) and 2.2 min (bands at 18 k-points) on 16 vCPUs (Intel Xeon).", "r²SCAN+SOC single point with band energies (18 atoms, 75 k-points, bands at 117 k-points): 30 s on 16 vCPUs (Intel Xeon).", "BoltzTraP2, band interpolation and Boltzmann transport, 3 runs (18 atoms, 22 bands): from 40 s to 42 s (both of those: 167 irreducible k-points) on 4 vCPUs (AMD EPYC), summing to 2.1 min.", "BoltzTraP2, band interpolation and search for valleys (18 atoms, 22 bands, 56 irreducible k-points): 2 s on 4 vCPUs (AMD EPYC).", "Together these used 91 vCPU-minutes."]}}